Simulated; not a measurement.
{"formula": "Gd6CoTe2", "space_group": "P-62m", "property": "magnetic moments under pressure", "method": {"name": "r²SCAN+rVV10, from cells of slightly less and more volume with the shape and atoms relaxed, at 0 K", "program": "dft", "known_error": "In our tests of r²SCAN on three strongly magnetic metals, the net moment's fall with pressure was within 12% of the measured one in two of them, but three times too small in YFe₂, and in 29 crystals whose d ln m/d ln V was 1 or more, another meta-GGA found no magnetic order in half, and typically differed by a factor of two in the rest."}, "notes": ["The values leave out spin–orbit coupling.", "The remaining notes are on the crystal's structure and ground state.", "r²SCAN+rVV10 can give a metal moments that are too large, or that the real one lacks, and can choose the wrong order."], "structure": {"cell": {"a": 8.419, "c": 3.951}, "sites": [["Gd", "3f", 0.4073, 0, 0], ["Gd", "3g", 0.7616, 0, 0.5], ["Co", "1a", 0, 0, 0], ["Te", "2d", "1/3", "2/3", 0.5]], "relaxed_in": "r²SCAN+rVV10", "starting_structure": "a calculated one from the Open Quantum Materials Database"}, "values": {"log_moment_slope_with_log_volume": 0.13, "hydrostatic_bulk_modulus_GPa": 58.6}, "ground_state": {"method": "r²SCAN+rVV10", "program": "dft", "energy_above_hull_meV_per_atom": 19, "magnetic_order": "ferrimagnetic"}, "notes_on_the_results": {"notes": ["With 2% less and more volume (steps of 0.02 in ln V), and the shape and atoms relaxed, in the same magnetic order, the pressure changes by +1.22 and −1.12 GPa, which is a bulk modulus of 58.6 GPa. Each 1% of volume changes a by 0.32% and c by 0.36%.", "The integral of the spin density's size, which is 5.49 μB per atom, changes by −0.25% when squeezed and by +0.28% when stretched, so d ln m/d ln V is 0.13. The net moment changes by −0.013 and +0.034 μB per formula unit."]}, "run_times": {"this_property": ["r²SCAN+rVV10 relaxation in a fixed cell, 7 runs (9 atoms, 468 k-points, spin-polarised): from 43 s (1 step) to 82 s (3 steps) on 16 vCPUs (AMD EPYC), summing to 7.1 min."]}}